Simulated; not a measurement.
{"formula": "SeS2", "space_group": "P1", "property": "refractive index and optical absorption", "method": {"name": "r²SCAN+rVV10 by independent particles, moved to HSE06's gap, without excitons, local fields, phonons or spin–orbit coupling", "program": "dft", "known_error": "In our tests on 54 crystals with direct gaps over 1.2 eV, it missed the refractive index measured below the gap by 3% on average, while Abbe numbers were about a quarter too high, and absorption near the edge was often only half the measured."}, "notes": ["Local fields would lower the index and the absorption most for light polarised perpendicular to its chains.", "The onsets share the error of HSE06's gap. In our tests on 150 semiconductors to which it gave 1 to 4 eV, HSE06 missed the measured gap by 0.3 eV on average, and was up to about 1 eV too narrow in ionic ones.", "Coordinates of k are in the reciprocal axes of the conventional cell.", "The remaining notes are on the crystal's structure and ground state.", "The gap in r²SCAN+rVV10 is typically 20 to 30% too narrow, by our tests."], "structure": {"cell": {"a": 5.006, "b": 6.242, "c": 6.708, "alpha": 111.83, "beta": 101.57, "gamma": 110.14}, "sites": [["Se", "1a", 0, 0, 0], ["Se", "1a", 0.5018, 0.7573, 0.4695], ["S", "1a", 0.2231, 0.1607, 0.3757], ["S", "1a", 0.5373, 0.6671, 0.9364], ["S", "1a", 0.6181, 0.1232, 0.4623], ["S", "1a", 0.6185, 0.5357, 0.1529]], "relaxed_in": "r²SCAN+rVV10", "starting_structure": "a calculated one from the Alexandria database"}, "values": {"refractive_index_at_long_wavelengths": 2.54, "electronic_permittivity": 6.43, "refractive_index_at_589_nm": 3.0, "refractive_index_at_589_nm_by_polarisation": {"at 18° from a": 2.58, "at 45° from b": 2.85, "at 16° from c": 3.49}, "birefringence_at_long_wavelengths": 0.46, "birefringence_at_589_nm": 0.914, "abbe_number": null, "onset_of_direct_absorption_at_1_per_μm_eV": 2.19, "onset_above_band_gap_eV": 0.09, "onset_of_direct_absorption_at_10_per_μm_eV": 2.34, "direct_absorption_at_589_nm_per_μm": 0, "efficiency_of_an_ideal_solar_cell_0.5_μm_thick_by_direct_absorption_percent": 17.7}, "ground_state": {"method": "r²SCAN+rVV10", "program": "dft", "energy_above_hull_meV_per_atom": 107, "magnetic_order": "none"}, "notes_on_the_results": {"notes": ["Every transition is moved up by 0.65 eV, which makes the least direct gap 2.19 eV, as in HSE06. The band gap in HSE06 is 2.10 eV, and without phonons nothing is absorbed between the two.", "The transition across r²SCAN+rVV10's least direct gap, at a point near k = (−0.42, 0.46, 0.02), is weak: its Kane energy 2|p|²/m is 0.50 eV, as a mean over polarisations. The first transition at that point whose mean Kane energy is 1 eV or more lies 1.99 eV higher.", "Some polarisation reaches 1 per μm at 2.19 eV, and at 2.50 eV all of them do, a spread of 0.31 eV. The first polarisation lies at 35° from c and the last at 31° from a, 89° apart.", "Up to 9 eV, the mean ε₂, smoothed by 0.1 eV, has peaks of 6.1 at 3.2 eV, 7.4 at 4.3 eV and 7.5 at 4.9 eV.", "The mean index rises by 0.1540 from 656 to 486 nm, for an Abbe number of 13.0, which doesn't count, since the crystal absorbs at or near those wavelengths.", "Sunlight (AM1.5G) offers 12.5 mA/cm² above the band gap of 2.10 eV, of which a film 500 nm thick on a mirror, with no reflection at its front, absorbs 10.7 by direct transitions. With only the radiative loss of a perfect absorber with that gap, a film's efficiency would be 17.7%.", "The remaining notes are on the crystal's structure and ground state.", "Another structure of this formula, one from Alexandria in space group P1 too but with its atoms arranged differently, lies 62 meV per atom below the crystal."]}, "run_times": {"this_property": ["HSE06 single point with band energies (6 atoms, 96 k-points, bands at 3 k-points): 41 s on 16 vCPUs (Intel Xeon).", "r²SCAN+rVV10 single point with independent-particle optics (6 atoms, 112 k-points, 59 bands, k·p interpolation between the k-points): 47 s on 4 vCPUs (Intel Xeon).", "r²SCAN+rVV10 single point with independent-particle optics (6 atoms, 112 k-points, 1 k-point for the optics, 12 empty bands): 36 s on 4 vCPUs (Intel Xeon).", "Together these used 16 vCPU-minutes."]}}